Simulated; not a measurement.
{"formula": "Li3V2(PO4)3", "space_group": "P2_1/c", "property": "effective masses", "method": {"name": "r²SCAN+U without spin–orbit coupling or phonons, as the bare bands' conductivity masses, averaged over each edge's carriers at 300 K", "program": "The DFT code and BoltzTraP2 26.3.1"}, "notes": ["A carrier's mass is the harmonic mean over directions.", "The distance to the next band is the least at one k-point, among the states within 0.1 eV of the edge.", "A density-of-states mass is that of one band with both spins which would hold as many carriers.", "The moments are held in their order, which a real crystal may have lost at 300 K. Another order, even of nearly the same energy, can halve or double a heavy mass.", "Values are capped at 50 mₑ. A heavier mass is only rough, and the interpolation's noise can make it far too light.", "These masses can depend strongly on the U, and with the same U two codes differed by a quarter in one of our tests. Real carriers in such a crystal may hop as small polarons, which are left out.", "Coordinates of k are in the reciprocal axes of the conventional cell.", "The remaining notes are on the crystal's structure and ground state.", "In our tests on oxides, the gap in r²SCAN with a U missed measured ones by 0.5 eV on average, and was about as often too wide as too narrow.", "r²SCAN+U can choose the wrong magnetic order, or give one to a crystal that really has none."], "caution": "Some of these results are doubtful; see the notes after them.", "structure": {"cell": {"a": 8.593, "b": 8.626, "c": 14.721, "beta": 124.97}, "sites": [["Li", "4e", 0.0315, 0.2241, 0.3236], ["Li", "4e", 0.31, 0.1956, 0.2388], ["Li", "4e", 0.3812, 0.5835, 0.3034], ["V", "4e", 0.1362, 0.5409, 0.3885], ["V", "4e", 0.3654, 0.5312, 0.1114], ["P", "4e", 0.0445, 0.101, 0.6488], ["P", "4e", 0.25, 0.6153, 0.6468], ["P", "4e", 0.4572, 0.2497, 0.9931], ["O", "4e", 0.032, 0.2376, 0.1893], ["O", "4e", 0.092, 0.5225, 0.2381], ["O", "4e", 0.095, 0.5902, 0.6674], ["O", "4e", 0.1323, 0.5521, 0.9589], ["O", "4e", 0.1701, 0.5929, 0.5255], ["O", "4e", 0.2257, 0.1099, 0.6496], ["O", "4e", 0.2631, 0.1709, 0.9349], ["O", "4e", 0.3222, 0.7164, 0.1825], ["O", "4e", 0.3825, 0.6331, 0.4331], ["O", "4e", 0.4108, 0.0047, 0.2167], ["O", "4e", 0.4724, 0.1276, 0.5726], ["O", "4e", 0.4736, 0.1851, 0.4015]], "relaxed_in": "r²SCAN+U (U = 1 eV on V)", "starting_structure": "a measured one from the Crystallography Open Database"}, "values": {"electron_mass_mₑ": "over 50", "electron_masses_by_direction_mₑ": {"at 20° from a": 29, "along b": "over 50", "at 20° from the normal to the ab plane": "over 50"}, "electron_density_of_states_mass_mₑ": 13, "effective_density_of_conduction_states_at_300_K_per_cm3": 1.2e+21, "conduction_bottom_at": "zone-boundary point k = (0.5, 0, 0)", "distance_to_the_next_conduction_band_of_its_spin_eV": 0.0, "distance_to_the_conduction_bottom_of_the_other_spin_eV": 1.28, "hole_mass_mₑ": 18, "hole_masses_by_direction_mₑ": {"at 8° from c": 16, "at 8° from the normal to the bc plane": 20, "along b": 20}, "hole_density_of_states_mass_mₑ": 8.2, "effective_density_of_valence_states_at_300_K_per_cm3": 5.9e+20, "valence_top_at": "near k = (0.27, 0, −0.11)", "distance_to_the_next_valence_band_of_its_spin_eV": 0.0, "distance_to_the_valence_top_of_the_other_spin_eV": 1.83}, "ground_state": {"method": "r²SCAN+U", "program": "dft", "energy_above_hull_meV_per_atom": 5, "magnetic_order": "ferromagnetic", "kind_of_order_is_decided_in_this_method": false}, "notes_on_the_results": {"notes": ["The conduction band comes within 0.02 eV of its bottom at a point near k = (0.27, 0, −0.11) too.", "Electrons, whose edge lies at the zone-boundary point k = (0.5, 0, 0): 29.1 mₑ at 20° from a, 83 along b and 100 at 20° from the normal to the ab plane, with a harmonic mean of 53. Their band comes within 0.02 eV of that edge at a point near k = (0.27, 0, −0.11), where the gap counts as direct. Their density-of-states mass, that of one band with both spins which would hold as many carriers as all their valleys do, is 12.8 mₑ. At the edge's own wavevector, the next band of its spin lies 0.03 eV higher. Among the states within 0.1 eV of the edge, that vertical distance falls to zero. The other spin's edge lies about 1.28 eV higher.", "HSE06 puts the valence top near k = (0.3, 0, −0.17), so the holes' masses may differ from these.", "The gap of these bands, 1.49 eV, is well under HSE06's, 3.12, but HSE06 can overstate the gaps of such compounds, so either may be the nearer.", "The interpolation failed our checks on a uniform k-mesh of 75 points, so these masses are from one of 200, with any finer points near the band edges.", "The remaining notes are on the crystal's structure and ground state.", "The magnetic order is undecided, since the lowest states are too close to rank with confidence."], "on_the_method": {"known_error": "We have no test on magnets or on bands as narrow as its electrons' and holes', whose masses depend strongly on the functional and the U, and whose real carriers often hop as small polarons."}}, "run_times": {"this_property": ["r²SCAN+U single point with band energies, 17 runs (80 atoms, 64 k-points, spin-polarised): from 74 s (bands at 2 k-points) to 7.4 min (bands at 198 k-points) on 16 vCPUs, summing to 83 min.", "BoltzTraP2, band interpolation and Boltzmann transport, 2 runs (80 atoms, 24 bands): 4 s (51 irreducible k-points) and 9 s (688 irreducible k-points) on 4 vCPUs (AMD EPYC).", "Together these used 22 vCPU-hours."]}}